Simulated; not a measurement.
{"film": "amorphous Sn–Zn oxide (Sn:Zn = 2:1)", "defect": "an oxygen vacancy", "series": "Oxygen vacancies in amorphous Sn–Zn oxide (Sn:Zn = 2:1), from site to site", "method": "Plane-wave PAW DFT in our DFT code, at the one k-point (¼, ¼, ¼) and at the film's own fixed lattice. r²SCAN found the structures, with the middle of a smooth cutoff at 330 eV in the searches and then at 540 eV. HSE06, DD-PBE0 and HISS are single points at those structures, at 510 eV. DD-PBE0 has 1/ε∞ = 0.261 of exact exchange, by the film's calculated ε∞, and HISS is a double range-separated hybrid. An even number of electrons was relaxed without spin, and then tested for a lower magnetic state in r²SCAN, but in the hybrids only at saddles with a narrow gap. \"HSE06, relaxed\" is no single point, but has each structure converged again in HSE06. At each charge DFT relaxed starting structures about the site, and for a full shell that stayed there a learned potential proposed more. The lowest form at the site was taken, which needn't be the lowest in the cell. Where hops were searched, it then settled, step by step, into any lower minimum that it reaches with its electrons kept, either over less than 0.2 eV or, if that minimum is no hop away, by a way no higher than its lowest hop. Values are for the settled form unless they say otherwise. A vacancy lies at that O site of the perfect film which is left over when all O are matched to those by the least movement, so it can move while trapped electrons stay on some of the same metals. An ionised one often settles at another site, and its main level then includes that move. Annealing, which wasn't done, would let an ionised one find lower sites and the glass close up further about it, and so raise its levels. Where no other start held two electrons, some moved metals or an O by 1 to 3 Å to make room for them, and how fast such a form arises is unknown. A formation energy has the Fermi level at the conduction edge, counts O from ½O₂ and H from ½H₂ at rest, and has Kumagai and Oba's correction for a charge's images. A level (q/q′) is the Fermi level at which those charges tie. Levels are counted from the same method's conduction edge in the perfect cell, with its atoms at rest, so a negative one is in the gap and a positive one in the band. That edge is at Γ, from a 2×2×2 mesh. Electrons that spread over more than a quarter of the atoms are the band's, and give no value. Atoms' shares and charges, lengths and harmonic wavenumbers are r²SCAN's. A free energy adds the ideal gas and three modes for each atom that comes or goes, and no other change in the film's vibrations or edges. To see whether the glass itself had relaxed, each full shell's form was undone, with any missing O put back in the best of up to 25 holes. A form one hop away wasn't, and may include such a gain. It's the end of one of the lowest few hops, and others may end lower. A metal counts as bonded to O and to H within 2.6 and 2.35 Å for Sn and 2.5 and 2.25 Å for Zn. A bond to O is broken or made if it passes that by 0.15 Å on both sides. Coordinates are in Å from the O, the vacant site, the H or the middle of two H.", "film's_making": "The film is modelled by 6 cubic and periodic cells of 152 atoms, with no surface and no hydrogen of their own. They're fully oxidised (Sn at +4, Zn at +2), so no cation dopes them, and they have no carriers. A learned potential cooled each from a melt, at 30 K/ps from 1,900 to 700 K, at no pressure. Its cations began mixed at random, and cells so small can't show whether they would separate. r²SCAN relaxed the cells to zero pressure, though a cube keeps a shear stress, mostly of 1 to 2 GPa, and aged them: it put a vacancy (neutral, and +2) or a proton at each O, or a hydride beside each metal atom, relaxed, undid that and relaxed again, and kept forms that were over 0.04 eV lower with no O–O or metal–metal bond. A wider search can still find lower ones. A sputtered or ALD film isn't made so, and its structure may differ.", "known_errors": "A random sample of defects was repeated, across some tens of amorphous oxides of In or Sn with various other cations. At the same structures, 34 r²SCAN levels differed in VASP by 0.03 eV, and 70 formation energies by 0.05 (root mean squares; 2 and 4% of the gap). From each method's conduction edge, 136 levels lay on average 0.53 eV higher in r²SCAN than in the RPA with G₀W₀'s edge, and 0.38 higher in HSE06 (20 and 14% of G₀W₀'s gap). DD-PBE0's and HISS's differed from the RPA's by 2 and 4% of it (root mean squares), though their gaps are 19 and 23% wider. None of those was a one-electron level, or that of a hydroxyl's own search. The following tests are of the same methods in amorphous In–Ga–Zn oxides, and not in this film. At 34 sites r²SCAN's search was repeated with twice the effort and another seed. Of their 60 forms, 49 kept their energy within 0.05 eV. Seven came out lower, by up to 0.4 eV (about 30% of r²SCAN's gap), and four higher, by up to 0.75. Forms in five compositions were relaxed again in cells eight times as large, in r²SCAN at the lower cutoff and with no new search. Some bare vacancies then gave their electrons to the band, and fell by 0.4 to 1.5 eV (30% of r²SCAN's gap or more), so the small cell can hold forms that a film wouldn't. They were all three neutral ones whose filled level lay within 0.3 eV of the conduction edge, three of 13 from there to 0.7, and seven of nine at +1 within 0.6, but none of 13 deeper forms. With electrons kept at the defect, 39 levels moved by 0.05 eV (root mean square; 4% of that gap), and 81 formation energies by 0.06, but 20 others, in which more than five atoms move over 0.5 Å, by 0.18 (15%). Where the ionised vacancy barely stays at its site, how far it settles depends on the search. ", "lab_check": "Nothing that this method gives for defects in this film has been checked against measurements. Against six measured amorphous oxides with Sn or Mg, HSE06's gaps were on average 31% too narrow, and HISS's and DD-PBE0's 12 and 15% off (root mean squares). What follows is of the same method in oxides of In, Ga and Zn alone. We found no measured thermodynamic level or formation energy of this defect in an amorphous film, so those and their trends with composition are unchecked. In crystalline ZnO, each method makes the vacancy deep, with no stable +1 charge, as is observed. Its filled level's depth there was 32% (1.0 eV) less than its absorption peak's energy in HSE06, which misses our bar of 0.8 eV, and 9 to 11% less in DD-PBE0 and HISS. With no bar set, 53 neutral vacancies' filled levels in amorphous InGaZnO₄ were compared with the mean optical depths of states in two sorts of transistor, which were put down to vacancies only by comparison with DFT. On average HSE06's were 17 and 31% too shallow, DD-PBE0's 36 and 13% too deep, and HISS's within 15%. HSE06's gap of amorphous InGaZnO₄ is 21% under measured ones, and DD-PBE0's and HISS's are 8 to 9% over.", "cell": {"atoms": "Sn38 Zn19 O95", "side_Å": 12.23, "film's_density_g/cm³": 6.33}, "site": "cell 4, site 99 (Sn3), an O that was chosen at random, apart from its cell's others", "that_O_in_the_perfect_film": {"its_metals_(and_how_many_O_each_has)": "Sn at 1.98 Å (5 O), Sn at 2.07 Å (6 O), Sn at 2.10 Å (6 O)", "electron's_potential_energy_over_the_mean_at_O_eV": -0.01, "atoms_within_3.5_Å_xyz": "O 0.00 0.00 0.00; Sn -0.54 0.52 1.83; Sn -0.40 -1.60 -1.24; Sn 1.63 0.93 -0.95; O 0.48 2.48 -0.26; O 1.56 -1.02 -1.73; O 2.54 0.14 0.72; O -2.32 1.10 0.84; O 0.38 -2.64 0.49; O -1.16 -0.15 -2.49; Zn 2.11 -1.83 0.42; O -2.04 -2.27 -0.28; O -1.08 -1.12 2.68; O 1.12 0.70 2.99; O -0.66 2.51 2.19; Sn -1.60 3.03 0.48; O 1.28 1.71 -2.77"}, "cell's_gap_eV": {"r²SCAN": 1.15, "HSE06": 2.21, "DD-PBE0": 3.02, "HISS": 3.21, "HSE06, relaxed": 2.28}, "calculated_static_permittivity_in_the_correction": 14.4, "notes": ["At charge +2, the film doesn't go back once the defect is undone, but in r²SCAN stays 0.12 eV over where it began."], "note_on_the_runs": "A run of rough relaxations has up to four, with the time of all and the steps of the longest.", "run_times": ["rough r²SCAN relaxations of a search, in our DFT code, 51 runs (151 to 152 atoms): 48 to 2,864 s each on 4 vCPUs (AMD EPYC, AMD EPYC 9755, Intel Xeon).", "relaxations with a learned potential, and not DFT, 2 runs (151 atoms): 8 to 9 s each on one shared H100.", "r²SCAN relaxation and single point, in our DFT code, 5 runs (151 to 152 atoms): 160 to 388 s each on 8 vCPUs (AMD EPYC, AMD EPYC 9755, Intel Xeon).", "single points in HSE06, DD-PBE0, HISS, with the search for lower states, in our DFT code, 4 runs (151 to 152 atoms): 34 to 39 s each on one H100.", "HSE06 relaxation and single point, in our DFT code, 4 runs (151 to 152 atoms): 19 to 22 s each on one H100.", "the molecule O₂ in each method, in our DFT code (2 atoms): 289 s on 8 vCPUs (AMD EPYC 9755).", "r²SCAN force constants by finite differences, in our DFT code (152 atoms): 238 s on 8 vCPUs (AMD EPYC 9755).", "single points in r²SCAN, HSE06, DD-PBE0, HISS, with the search for lower states, in our DFT code (152 atoms): 96 s on one H100.", "single points in HSE06, with the search for lower states, in our DFT code (152 atoms): 32 s on one H100."]}